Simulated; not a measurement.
{"formula": "BaGa2O4", "space_group": "Cc", "property": "Seebeck coefficient against doping and temperature", "of": {"carriers": "electrons"}, "method": {"name": "Boltzmann equation at a constant relaxation time, on r²SCAN's bands with spin–orbit coupling", "program": "The DFT code and BoltzTraP2 26.3.1", "known_error": "In our only tests with gaps over 1 eV in r²SCAN, on three oxides and TiCoSb, whose gaps reach 2.2 eV, it fell short of all 14 measured coefficients, typically by a third."}, "notes": ["BoltzTraP2 interpolated the bands from 134 k-points that symmetry leaves distinct, and misses further points near the edges by about 1 meV.", "Each mass is that of one parabolic band with as many electrons and the same conductivity or Seebeck coefficient.", "The values without an axis are for grains of all orientations side by side. In so low a symmetry the axes are the conductivity's principal ones, which are found anew at each doping and temperature.", "While one sign of carrier conducts, the coefficient depends on how the relaxation time changes with energy, and not on its length. The second set of values has scattering in proportion to the density of states, which in doped crystals missed measurements by more, nearly always falling short, and sometimes had the wrong sign.", "The highest power factor is sought among the dopings of 10¹⁷ to 10²¹ per cm³ that give the coefficient the carriers' own sign, and leave the Fermi level within 0.5 eV of the gap.", "Doping only moves the Fermi level in the static crystal's bands, which is crude at 10²¹ per cm³. Phonon drag and polarons are left out, and whether the crystal can be so doped or so heated isn't calculated.", "The remaining notes are on the crystal's structure and ground state.", "The gap in r²SCAN is typically 20 to 30% too narrow, by our tests."], "caution": "Some of these results are doubtful; see the notes after them.", "structure": {"cell": {"a": 7.554, "b": 13.227, "c": 5.887, "beta": 129.23}, "sites": [["Ba", "4a", 0, 0.1265, 0], ["Ga", "4a", 0.113, 0.4338, 0.7511], ["Ga", "4a", 0.3216, 0.2206, 0.8103], ["O", "4a", 0.1031, 0.2457, 0.4134], ["O", "4a", 0.2318, 0.4835, 0.5756], ["O", "4a", 0.2293, 0.3115, 0.9551], ["O", "4a", 0.3121, 0.0928, 0.9348]], "relaxed_in": "r²SCAN", "starting_structure": "a calculated one from the Alexandria database"}, "values": {"net_doping_per_cm3": [1e+18, 1e+19, 1e+20, 1e+21], "seebeck_coefficient_microvolt_per_K": {"300 K": [-373, -186, -55, null], "600 K": [-464, -269, -104, null], "900 K": [-518, -321, -143, null]}, "seebeck_coefficient_with_scattering_by_density_of_states_microvolt_per_K": {"300 K": [-324, -144, -34, null], "600 K": [-414, -222, -69, null], "900 K": [-466, -271, -100, null]}, "seebeck_coefficient_by_axis_microvolt_per_K": {"best conducting": {"300 K": [-374, -186, -56, null], "600 K": [-464, -270, -104, null], "900 K": [-518, -322, -143, null]}, "second": {"300 K": [-374, -186, -56, null], "600 K": [-464, -270, -104, null], "900 K": [-518, -322, -144, null]}, "third": {"300 K": [-373, -186, -55, null], "600 K": [-463, -269, -103, null], "900 K": [-517, -320, -142, null]}}, "conductivity_over_relaxation_time_1e18_per_ohm_m_s": {"300 K": [0.07, 0.7, 6.5, null], "600 K": [0.068, 0.68, 6.4, null], "900 K": [0.066, 0.66, 6.3, null]}, "conductivity_over_relaxation_time_by_axis_1e18_per_ohm_m_s": {"best conducting": {"300 K": [0.074, 0.74, 6.9, null], "600 K": [0.072, 0.72, 6.8, null], "900 K": [0.07, 0.69, 6.7, null]}, "second": {"300 K": [0.071, 0.71, 6.6, null], "600 K": [0.069, 0.69, 6.5, null], "900 K": [0.067, 0.67, 6.4, null]}, "third": {"300 K": [0.065, 0.65, 6.0, null], "600 K": [0.063, 0.63, 5.9, null], "900 K": [0.061, 0.6, 5.8, null]}}, "fermi_level_above_the_conduction_band_bottom_eV": {"300 K": [-0.05, 0.03, 0.19, null], "600 K": [-0.15, -0.02, 0.18, null], "900 K": [-0.27, -0.09, 0.16, null]}, "conductivity_mass_in_electron_masses": {"300 K": [0.4, 0.4, 0.43, null], "600 K": [0.41, 0.42, 0.44, null], "900 K": [0.43, 0.43, 0.45, null]}, "seebeck_mass_in_electron_masses": {"300 K": [0.39, 0.39, 0.4, null], "600 K": [0.4, 0.4, 0.41, null], "900 K": [0.4, 0.4, 0.41, null]}, "highest_power_factor_over_relaxation_time_1e10_W_per_m_K2_s": {"300 K": 2.6, "600 K": 7.2, "900 K": 13}, "doping_at_that_power_factor_per_cm3": {"300 K": 2e+19, "600 K": 6e+19, "900 K": 1e+20}, "seebeck_coefficient_at_that_power_factor_microvolt_per_K": {"300 K": -129, "600 K": -132, "900 K": -135}, "gap_of_these_bands_eV": 3.57}, "ground_state": {"method": "r²SCAN", "program": "dft", "energy_above_hull_meV_per_atom": 58, "magnetic_order": "none"}, "notes_on_the_results": {"notes": ["The bands have a gap of 3.57 eV, against a gap of 3.58 eV without spin–orbit coupling.", "Within 0.3 eV of their bottom, the conduction bands have minima at Γ (one valley).", "A null Seebeck coefficient at one doping is where the Fermi level would lie over 0.5 eV beyond the gap, which wasn't calculated.", "The remaining notes are on the crystal's structure and ground state.", "The crystal lies 58 meV per atom above another structure of this formula, one built by analogy with a form of BaFe₂O₄, in space group Cmc2_1."]}, "run_times": {"this_property": ["r²SCAN+SOC single point with band energies, 3 runs (14 atoms, 36 k-points): from 19 s (bands at 32 k-points) to 56 s (bands at 63 k-points) on 16 vCPUs, summing to 2.1 min.", "BoltzTraP2, band interpolation and Boltzmann transport (14 atoms, 26 bands, 134 irreducible k-points): 14 s on 4 vCPUs (AMD EPYC).", "BoltzTraP2, band interpolation and search for valleys (14 atoms, 26 bands, 134 irreducible k-points): 6 s on 4 vCPUs (AMD EPYC).", "Together these used 35 vCPU-minutes."]}}